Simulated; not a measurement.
{"formula": "CaMg3Ga2", "space_group": "Immm", "property": "orbital make-up of the electronic states", "method": {"name": "r²SCAN, with Löwdin's projections of the states", "program": "our DFT code", "known_error": "In our tests on 61 crystals, our DFT code and VASP agreed within 0.05 eV on a centre and 1 point on a share nine times in ten, but another choice of orbitals often changes a share by 10 to 60% of itself, and typically moves a centre by 0.1 eV, or by 0.3 for an early metal's d and 0.7 for a metal's p."}, "notes": ["Our DFT code projects the states on free atoms' orbitals, made orthogonal by Löwdin's method, and our own script averages over energy, so counts and shares are approximate.", "A shell's centre is the mean energy of the middle 80% of its filled states, over all its element's atoms, and its marks are the means around their 10% and 90% points. Its count includes its share of the bonds, so a formally empty shell has one too.", "Energies are from the Fermi level, and states are counted down to −17 eV. A shell may have gaps between its marks, so its centre is a mean and needn't be a level. Weight in a distant band can pull a mark far out, and the centre too.", "Densities of states are of both spins, and are converged to about 5%, except beside narrow peaks and in dips. Those at the Fermi level are averaged over about 0.1 eV, so beside a steep edge they take in its tail.", "The rest of the states lies in shells that aren't named, such as most elements' outer s, or in no orbital, as between the atoms. Most metals' empty p shells aren't projected on, so their neighbours' counts and shares take in part of that weight.", "The empty d shell of Ca is projected on for the shares, and not for the counts.", "The d shell of Ca is wide enough to take in part of the neighbours' states, so its weight at the Fermi level can be too high."], "values": {"filled_shells": {"Ga 4s": {"electrons_per_atom": 1.6, "centre_eV": -6.21, "lower_mark_eV": -7.8, "upper_mark_eV": -2.5}, "Ga 4p": {"electrons_per_atom": 3.6, "centre_eV": -1.87, "lower_mark_eV": -4.2, "upper_mark_eV": -0.4}}, "states_at_the_fermi_level_per_eV_per_atom": 0.29, "mean_states_per_eV_per_atom_in_ranges_from_the_fermi_level": {"−1.5 to 0 eV": 0.49, "−0.3 to 0 eV": 0.39, "0 to 0.3 eV": 0.24, "0 to 1.5 eV": 0.32}, "shares_at_the_fermi_level_percent": {"Ga 4p": 66, "Ca 3d": 17, "Ga 4s": 2, "the rest": 14}, "states_at_the_fermi_level_per_eV_per_atom_of_its_element": {"Ca 3d": 0.31, "Ga 4s": 0.018, "Ga 4p": 0.58}}, "structure": {"cell": {"a": 4.494, "b": 8.51, "c": 14.107}, "sites": [["Ca", "4i", 0, 0, 0.1302], ["Mg", "4g", 0, 0.3313, 0], ["Mg", "8l", 0, 0.1942, 0.3327], ["Ga", "4h", 0, 0.3542, 0.5], ["Ga", "4j", 0.5, 0, 0.3043]], "relaxed_in": "r²SCAN", "starting_structure": "a calculated one from the Alexandria database"}, "ground_state": {"method": "r²SCAN", "program": "our DFT code", "energy_above_hull_meV_per_atom": 17, "magnetic_order": "none"}, "notes_on_the_results": {"notes": ["Within 1.5 eV of the Fermi level the density of states, per eV and atom and averaged over about 0.1 eV, is highest (0.57) at −1.00 eV. Within 1.5 eV of the Fermi level it is lowest (0.20) at +0.45 eV."]}, "run_times": {"this_property": ["Our DFT code, r²SCAN single point with density of states, 2 runs (12 atoms, 8×8×8 k-mesh, 15×15×15 k-mesh for the density of states): 60 to 65 s each on 16 vCPUs (AMD EPYC).", "Of these, the runs added for the analysis of the shells (methods run: r²SCAN) used 16 vCPU-minutes.", "Of these, the runs added for the analysis of the Fermi level (methods run: r²SCAN) used 17 vCPU-minutes.", "A calculation may also rest on runs that weren't added for it."]}}